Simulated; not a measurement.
{"formula": "CsTa2(P3O10)(PO4)2", "space_group": "P-1", "property": "effective masses", "method": {"name": "r²SCAN without spin–orbit coupling or phonons, as the bare bands' conductivity masses, averaged over each edge's carriers at 300 K", "program": "The DFT code and BoltzTraP2 26.3.1", "known_error": "We have no test on bands as narrow as its holes', whose masses depend strongly on the functional, and whose real carriers often hop as small polarons, while in our tests the electrons' masses of 12 semiconductors were 8% off HSE06's."}, "notes": ["A carrier's mass is the harmonic mean over directions.", "The distance to the next band is the least at one k-point, among the states within 0.1 eV of the edge.", "A density-of-states mass gives the effective density of states at 300 K, and can lie under the conductivity mass where a band isn't parabolic.", "Spin–orbit coupling on its heavy atoms can change the masses markedly.", "Values are capped at 50 mₑ. A heavier mass is only rough, and the interpolation's noise can make it far too light.", "Coordinates of k are in the reciprocal axes of the conventional cell.", "The remaining notes are on the crystal's structure and ground state.", "In a wide-gap oxide of Ti, V, Nb, Ta, Mo or W, the gap in r²SCAN is typically 0 to 15% below the measured edge of absorption, by our tests."], "caution": "Some of these results are doubtful; see the notes after them.", "structure": {"cell": {"a": 5.16, "b": 10.989, "c": 14.453, "alpha": 82.8, "beta": 86.79, "gamma": 84.69}, "sites": [["Cs", "2i", 0.203, 0.3989, 0.1214], ["Ta", "2i", 0.2014, 0.2107, 0.4907], ["Ta", "2i", 0.2491, 0.9425, 0.1469], ["P", "2i", 0.1013, 0.4135, 0.6536], ["P", "2i", 0.2034, 0.2685, 0.8319], ["P", "2i", 0.2797, 0.8721, 0.922], ["P", "2i", 0.292, 0.9462, 0.3885], ["P", "2i", 0.3068, 0.6473, 0.6386], ["O", "2i", 0.0418, 0.7991, 0.1781], ["O", "2i", 0.0499, 0.8971, 0.441], ["O", "2i", 0.0667, 0.9464, 0.8596], ["O", "2i", 0.063, 0.7236, 0.5955], ["O", "2i", 0.0908, 0.3352, 0.5724], ["O", "2i", 0.1459, 0.5339, 0.3084], ["O", "2i", 0.1786, 0.3603, 0.8977], ["O", "2i", 0.2447, 0.9308, 0.016], ["O", "2i", 0.2645, 0.7385, 0.9343], ["O", "2i", 0.2614, 0.954, 0.2845], ["O", "2i", 0.2758, 0.3284, 0.7263], ["O", "2i", 0.2923, 0.5128, 0.6082], ["O", "2i", 0.3185, 0.0751, 0.4155], ["O", "2i", 0.3228, 0.6499, 0.7387], ["O", "2i", 0.4307, 0.1676, 0.8461], ["O", "2i", 0.4595, 0.3084, 0.4248], ["O", "2i", 0.4568, 0.0858, 0.1229], ["O", "2i", 0.4656, 0.138, 0.583]], "relaxed_in": "r²SCAN", "starting_structure": "a calculated one from the Materials Project"}, "values": {"electron_mass_mₑ": 2.1, "electron_masses_by_direction_mₑ": {"along a": 0.72, "at 5° from b": "over 50", "normal to the ab plane": "over 50"}, "electron_density_of_states_mass_mₑ": 5.0, "effective_density_of_conduction_states_at_300_K_per_cm3": 2.8e+20, "conduction_bottom_at": "zone-boundary point k = (0, 0.5, 0)", "distance_to_the_next_conduction_band_eV": 0.02, "hole_mass_mₑ": "over 50", "hole_masses_by_direction_mₑ": {"along [1−10]": "over 50", "at 20° from a": "over 50", "normal to the ab plane": "over 50"}, "hole_density_of_states_mass_mₑ": 19, "effective_density_of_valence_states_at_300_K_per_cm3": 2.1e+21, "valence_top_at": "zone-boundary point k = (0, 0, 0.5)", "distance_to_the_next_valence_band_eV": 0.02}, "ground_state": {"method": "r²SCAN", "program": "dft", "energy_above_hull_meV_per_atom": 0, "magnetic_order": "none"}, "notes_on_the_results": {"notes": ["Electrons, whose edge lies at the zone-boundary point k = (0, 0.5, 0): 0.72 mₑ along a, 85 at 5° from b and 21000 normal to the ab plane, with a harmonic mean of 2.15. Their density-of-states mass, with all bands and valleys, is 4.96 mₑ. At the edge's own wavevector, the next band lies 0.03 eV higher. Among the states within 0.1 eV of the edge, that vertical distance falls to about 0.02 eV.", "Holes, whose edge lies at the zone-boundary point k = (0, 0, 0.5): 88 mₑ along [1−10], 120 at 20° from a and 2000 normal to the ab plane, with a harmonic mean of 150. Their density-of-states mass, with all bands and valleys, is 18.9 mₑ. At the edge's own wavevector, the next band lies 0.07 eV lower. Among the states within 0.1 eV of the edge, that vertical distance falls to about 0.02 eV.", "With spin–orbit coupling the conduction bottom is at Γ, so the electrons' masses may differ from these."]}, "run_times": {"this_property": ["r²SCAN single point with band energies, 6 runs (52 atoms, 16 k-points): from 17 s (bands at 38 k-points) to 2.7 min (bands at 320 k-points) on 16 vCPUs, summing to 9.2 min.", "BoltzTraP2, band interpolation and Boltzmann transport (52 atoms, 13 bands, 476 irreducible k-points): 5 s on 4 vCPUs (AMD EPYC).", "Together these used 2.5 vCPU-hours."]}}